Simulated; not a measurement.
{"formula": "K2BeSnSe4", "space_group": "I-4", "property": "orbital make-up of the electronic states", "method": {"name": "r²SCAN+rVV10, with Löwdin's projections of the states", "program": "our DFT code", "known_error": "In our tests on 61 crystals, our DFT code and VASP agreed within 0.05 eV on a centre and 1 point on a share nine times in ten, but another choice of orbitals often changes a share by 10 to 60% of itself, and typically moves a centre by 0.1 eV, or by 0.3 for an early metal's d and 0.7 for a metal's p."}, "notes": ["Our DFT code projects the states on free atoms' orbitals, made orthogonal by Löwdin's method, and our own script averages over energy, so counts and shares are approximate.", "A shell's centre is the mean energy of the middle 80% of its filled states, over all its element's atoms, and its marks are the means around their 10% and 90% points. Its count includes its share of the bonds, so a formally empty shell has one too.", "Energies are from the valence-band top, and states are counted down to −17 eV. A shell may have gaps between its marks, so its centre is a mean and needn't be a level. Weight in a distant band can pull a mark far out, and the centre too.", "The shares of the highest filled and the lowest empty state are means over any states that are degenerate with them. Those within 0.3 eV can differ, since a flatter band nearby can outweigh that state.", "The rest of the states lies in shells that aren't named, such as most elements' outer s, or in no orbital, as between the atoms. At the lowest empty state it is so large that the named shells are a poor description. Most metals' empty p shells aren't projected on, so their neighbours' counts and shares take in part of that weight.", "These states are calculated without spin–orbit coupling, which would split Se 4p and Sn 5p.", "The remaining notes are on the crystal's structure and ground state.", "The gap in r²SCAN+rVV10 is typically 20 to 30% too narrow, by our tests."], "values": {"filled_shells": {"K 3p": {"electrons_per_atom": 6.0, "centre_eV": -13.35, "lower_mark_eV": -13.5, "upper_mark_eV": -13.0}, "Sn 5s": {"electrons_per_atom": 1.3, "centre_eV": -7.68, "lower_mark_eV": -13.0, "upper_mark_eV": -5.0}, "Sn 5p": {"electrons_per_atom": 2.1, "centre_eV": null, "lower_mark_eV": null, "upper_mark_eV": -1.4}, "Se 4p": {"electrons_per_atom": 4.7, "centre_eV": -1.86, "lower_mark_eV": -4.5, "upper_mark_eV": -0.6}}, "shares_within_0.3_eV_of_the_valence_band_top_percent": {"Se 4p": 95, "Sn 5p": 1, "the rest": 4}, "shares_within_0.3_eV_of_the_conduction_band_bottom_percent": {"Se 4p": 54, "Sn 5s": 30, "Sn 5p": 1, "the rest": 15}, "shares_of_the_highest_filled_state_percent": {"Se 4p": 98, "the rest": 2}, "shares_of_the_lowest_empty_state_percent": {"Se 4p": 39, "Sn 5s": 16, "the rest": 45}}, "structure": {"cell": {"a": 7.242, "c": 8.482}, "sites": [["K", "2a", 0, 0, 0], ["K", "2c", 0, 0.5, 0.25], ["Be", "2b", 0, 0, 0.5], ["Sn", "2d", 0, 0.5, 0.75], ["Se", "8g", 0.159, 0.236, 0.6053]], "relaxed_in": "r²SCAN+rVV10", "starting_structure": "a calculated one from the Alexandria database"}, "ground_state": {"method": "r²SCAN+rVV10", "program": "our DFT code", "energy_above_hull_meV_per_atom": 27, "magnetic_order": "none"}, "notes_on_the_results": {"notes": ["Part of Sn 5p lies far down, among the s bands, which pull its lower mark down to −12.3 eV, and can pull its centre too, which comes out at −4.54 eV, so neither is given as a value.", "The highest energy at which K 3p holds most of the states is −13.09 eV, with no empty range between that and the next filled states."]}, "run_times": {"this_property": ["Our DFT code, r²SCAN+rVV10 single point with density of states (8 atoms, 5×5×5 k-mesh, 11×11×11 k-mesh for the density of states): 42 s on 16 vCPUs (Intel Xeon)."]}}